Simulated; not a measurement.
{"material": "amorphous SiO₂/largely crystalline HfO₂ with an oxide layer of La, at 10.9×10¹⁴ cations/cm²", "family": "thinner and thicker dipole layers between amorphous silica and largely crystalline hafnia", "design": {"dopant": "La", "codopant": null, "share": 50, "cations": 12}, "added_cations_1e14_per_cm2": {"La": 10.88}, "method": "Learned potentials made this structure. NEP89 quenched the two films, and PET-MAD relaxed them, and then, with every mass set to 25 u, melted the middle of the stack at 5000 K, held it at 3200 K for 4.5 ps, cooled it to 1400 K in 9 ps and then to 100 K, and relaxed it. r²SCAN at 500 eV (PAW, Γ point, dipole correction) then relaxed it for up to 12 steps, towards 0.12 eV/Å. Atoms tagged 0 stayed where the potentials put them, and those tagged 2 moved as one body. The undoped stacks' and crystalline oxides' values were calculated beforehand in the DFT code, with the same PAW files. A threshold shift is the vacuum step of a blank, which is the same stack with a layer of HfO₂, less this stack's. The blank's layer has as many cations as this one. What HSE06 adds to the blank is taken from a blank with eight. No cell was tested for whether bonds still join the silica to the hafnia.", "check_against_measurements": "At this dose the method failed its check. With La, Al and Y, mean shifts from the blank were 0.37 V off, where predicting no shift gives 0.29, though the three came out in the measured order. From the stack with no layer, which wasn't the check's zero, they were 0.20 V off. The measured values were interpolated or scaled from other doses, and the other elements and quantities are unchecked at this one. Measured with La alone, in other stacks: −55 mV for each 10¹⁴/cm² (Suarez-Segovia et al., IEEE Electron Device Letters), and −0.35 V from a cap of unknown dose (Sato et al., VLSI Symposium 2008).", "limits": "There is no silicon channel, gate metal or fixed charge, and the layer was put at the interface by hand. The potentials have no explicit long-range electrostatics. PET-MAD's energies favour large dipoles more than r²SCAN's do, so it probably exaggerates differences between layers. The slab's free faces can set its gap. The melt's height is fixed by an assumed volume for each oxide, which the added thickness mostly repeats.", "note": "This is one small glass. Its step scatters from glass to glass by 0.6 to 1.2 V, depending on the layer, so only the mean of many is a prediction. A state's shares are as the DFT code divides it among the atoms, and another division would give other shares.", "zero_of_the_shifts": "The blank only adds HfO₂ to HfO₂, which should shift nothing, yet its vacuum step lies 0.41 ± 0.05 V from that of the stack with no layer, for an unknown cause. So the zero of these shifts is unsure by about that much, and those from the blank were mostly more negative than the measured ones.", "threshold_shift_of_all_cells_V": {"mean": -0.911, "standard_error": 0.063, "cells": 128, "mean_from_the_stack_with_no_layer": -0.501}, "r2SCAN": {"vacuum_step_hafnia_less_silica_eV": -1.066, "slab_gap_eV": 4.247, "highest_filled_state_shares": {"O": 0.94, "Si": 0.0, "Hf": 0.05, "La": 0.01}, "lowest_empty_state_shares": {"O": 0.45, "Si": 0.02, "Hf": 0.09, "La": 0.44}, "threshold_shift_V": -0.031, "largest_force_left_eV_per_angstrom": 0.081, "dopants": {"La": {"effective_coordination_number": 6.12, "oxygen_bond_angstrom": 2.478, "share_of_its_oxygens_on_Si": 0.31, "share_of_its_oxygens_on_Hf": 0.71}}, "Si_O_Si_bridges": 39, "oxygens_on_one_Si": 18, "O_O_bonds": 0}, "structure_from_the_learned_potentials": {"cell_angstrom": [10.5, 10.5, 32.0], "elements": "O O Si O Si Si Si O O O O Si O O O O O O O Si O Si O Si O Si Si O O Si O Si O O O O O Si O O Si O Si Si O O Si O O O O Si Si O O O Si O Si O O O O O O O O Si O Si Si O O O O O Hf O O Hf Hf Hf O O Hf O O O O O Hf O O Hf Hf Hf Hf O O O O O Hf O Hf O O O Hf O O O O O O O Hf Hf Hf Hf Hf O Hf Hf O O O O O O Hf O O Hf O O O Hf O O Hf O O O O O O O La La O La O O O La O O La La La O La O O O O O La O La La O La", "tags": "101011100100100101101010100100100100001110111010000001001110011101100010112121111111211222211212121111211221211222221111112121111111211112211111111111111111111111111111111111", "positions_angstrom": [[3.542, 1.175, 10.261], [4.858, 1.587, 7.943], [4.895, 6.754, 9.834], [4.294, 5.002, 7.021], [0.75, 3.333, 11.734], [2.316, 0.681, 11.209], [4.268, 0.654, 13.72], [9.667, 4.363, 6.425], [8.791, 8.791, 8.569], [1.243, 1.867, 11.22], [9.619, 6.216, 8.089], [8.195, 3.984, 7.046], [6.39, 9.265, 17.349], [8.882, 0.385, 5.474], [7.023, 5.058, 6.69], [10.133, 3.764, 10.635], [2.601, 3.229, 6.209], [0.28, 3.157, 13.264], [6.637, 0.103, 10.516], [2.325, 1.642, 6.31], [1.698, 9.769, 10.703], [7.65, 1.052, 6.32], [4.703, 2.864, 18.328], [9.894, 7.629, 8.825], [8.037, 0.348, 12.532], [5.708, 5.776, 7.278], [1.197, 8.036, 6.549], [4.107, 5.665, 10.75], [0.794, 8.129, 8.147], [0.125, 5.529, 6.995], [5.503, 7.873, 10.821], [8.999, 10.402, 8.574], [2.305, 1.253, 7.913], [8.068, 5.298, 10.875], [0.942, 1.291, 5.568], [7.701, 0.554, 7.872], [5.988, 5.991, 8.865], [3.509, 1.893, 8.82], [7.861, 7.753, 12.32], [0.666, 8.744, 12.8], [6.924, 5.725, 14.872], [0.524, 9.231, 5.697], [8.212, 6.125, 12.286], [7.97, 9.45, 16.999], [9.643, 6.031, 13.01], [8.339, 3.732, 8.643], [2.812, 5.821, 11.725], [3.242, 3.494, 8.83], [4.696, 9.592, 7.386], [5.389, 7.23, 6.616], [7.774, 2.646, 6.267], [4.857, 0.524, 6.685], [4.173, 8.086, 7.294], [7.814, 2.596, 11.004], [3.883, 7.493, 8.787], [3.593, 0.827, 5.701], [8.571, 3.87, 10.25], [7.078, 5.428, 13.258], [1.002, 8.384, 11.27], [1.544, 5.079, 7.655], [6.196, 0.616, 5.786], [1.552, 5.475, 21.157], [0.917, 7.004, 15.149], [10.248, 7.753, 10.418], [0.556, 6.672, 5.928], [9.181, 0.511, 10.064], [6.493, 4.2, 15.386], [10.387, 0.167, 6.054], [2.803, 8.039, 6.433], [2.924, 4.26, 7.424], [7.928, 0.962, 11.008], [10.269, 0.291, 7.664], [4.953, 2.683, 23.307], [8.457, 0.738, 23.68], [6.023, 4.458, 24.702], [2.121, 3.732, 15.644], [1.748, 6.204, 25.679], [4.953, 6.238, 23.13], [1.657, 9.808, 19.667], [3.505, 6.18, 20.896], [8.88, 5.959, 17.753], [8.665, 2.095, 17.603], [6.925, 9.825, 21.993], [8.499, 8.146, 23.605], [9.434, 0.955, 25.457], [1.221, 1.243, 21.55], [10.12, 2.47, 18.957], [6.022, 0.957, 24.709], [8.22, 2.705, 25.804], [3.078, 7.956, 25.64], [6.911, 6.21, 24.084], [8.916, 8.082, 17.241], [3.031, 6.45, 18.991], [1.749, 9.701, 25.683], [3.988, 7.888, 23.875], [6.912, 2.706, 24.084], [1.175, 1.271, 19.402], [8.218, 6.2, 25.799], [7.194, 2.671, 22.027], [10.172, 3.673, 21.649], [6.774, 5.902, 18.145], [0.307, 8.688, 21.997], [9.435, 4.456, 25.444], [3.41, 8.197, 21.718], [1.654, 3.347, 21.801], [3.074, 0.953, 25.63], [10.497, 2.698, 24.741], [5.503, 7.923, 20.031], [6.912, 9.707, 24.087], [8.437, 4.509, 23.758], [2.592, 6.212, 23.85], [8.217, 9.701, 25.81], [10.496, 6.203, 24.743], [10.496, 9.701, 24.752], [6.021, 7.957, 24.711], [0.709, 4.451, 26.517], [4.056, 4.495, 23.876], [4.048, 0.939, 23.847], [5.148, 9.594, 21.116], [8.736, 2.567, 20.779], [6.219, 3.946, 17.503], [5.283, 5.236, 20.311], [9.434, 7.956, 25.453], [6.956, 6.491, 20.281], [3.076, 4.457, 25.629], [3.122, 8.36, 16.637], [8.462, 8.047, 20.588], [2.491, 9.724, 23.786], [2.33, 2.867, 19.945], [3.744, 0.591, 21.78], [6.478, 9.18, 11.874], [4.942, 9.638, 23.355], [0.708, 0.956, 26.526], [8.952, 9.504, 21.759], [7.394, 6.133, 22.143], [8.356, 6.184, 15.497], [3.537, 4.276, 21.887], [1.747, 2.702, 25.677], [0.707, 7.95, 26.524], [5.238, 0.404, 19.669], [1.905, 9.819, 21.73], [8.428, 4.117, 17.173], [9.228, 0.674, 20.719], [2.454, 2.773, 23.719], [3.212, 6.029, 13.286], [2.12, 7.21, 11.267], [5.064, 2.055, 13.808], [0.357, 5.782, 17.512], [4.728, 0.658, 17.468], [4.146, 4.359, 14.606], [0.758, 9.622, 15.605], [1.251, 1.326, 15.359], [5.225, 9.907, 13.254], [2.919, 0.562, 12.741], [9.502, 2.092, 15.747], [7.525, 1.673, 14.476], [5.662, 6.677, 15.148], [7.376, 2.868, 19.237], [2.44, 4.293, 17.962], [4.944, 7.283, 17.499], [1.104, 8.185, 17.585], [8.027, 9.919, 15.403], [9.522, 8.306, 14.382], [4.442, 4.945, 16.881], [2.066, 1.372, 17.615], [8.811, 5.632, 19.746], [8.722, 0.11, 17.854], [3.598, 0.314, 15.157], [2.607, 8.305, 14.377], [1.945, 4.451, 11.629], [5.131, 2.737, 20.69], [0.044, 4.877, 14.912], [6.716, 1.954, 16.729], [9.905, 6.167, 21.88]]}, "structure_after_r2SCAN": {"cell_angstrom": [10.5, 10.5, 32.0], "elements": "O O Si O Si Si Si O O O O Si O O O O O O O Si O Si O Si O Si Si O O Si O Si O O O O O Si O O Si O Si Si O O Si O O O O Si Si O O O Si O Si O O O O O O O O Si O Si Si O O O O O Hf O O Hf Hf Hf O O Hf O O O O O Hf O O Hf Hf Hf Hf O O O O O Hf O Hf O O O Hf O O O O O O O Hf Hf Hf Hf Hf O Hf Hf O O O O O O Hf O O Hf O O O Hf O O Hf O O O O O O O La La O La O O O La O O La La La O La O O O O O La O La La O La", "tags": "101011100100100101101010100100100100001110111010000001001110011101100010112121111111211222211212121111211221211222221111112121111111211112211111111111111111111111111111111111", "positions_angstrom": [[3.538, 1.108, 10.226], [4.858, 1.587, 7.943], [4.855, 6.694, 9.824], [4.294, 5.002, 7.021], [0.708, 3.177, 11.671], [2.282, 0.57, 11.11], [4.159, 0.468, 13.63], [9.667, 4.363, 6.425], [8.791, 8.791, 8.569], [1.207, 1.75, 11.073], [9.619, 6.216, 8.089], [8.195, 3.984, 7.046], [6.256, 8.806, 17.31], [8.882, 0.385, 5.474], [7.023, 5.058, 6.69], [10.083, 3.669, 10.617], [2.601, 3.229, 6.209], [0.223, 2.916, 13.18], [6.634, -0.033, 10.468], [2.325, 1.642, 6.31], [1.685, 9.641, 10.634], [7.65, 1.052, 6.32], [4.482, 2.366, 18.187], [9.894, 7.629, 8.825], [8.01, 0.218, 12.486], [5.708, 5.776, 7.278], [1.197, 8.036, 6.549], [4.054, 5.56, 10.67], [0.794, 8.129, 8.147], [0.125, 5.529, 6.995], [5.457, 7.77, 10.852], [8.999, 10.402, 8.574], [2.305, 1.253, 7.913], [8.007, 5.206, 10.856], [0.942, 1.291, 5.568], [7.701, 0.554, 7.872], [5.988, 5.991, 8.865], [3.509, 1.893, 8.82], [7.803, 7.585, 12.348], [0.68, 8.61, 12.792], [6.816, 5.371, 14.846], [0.524, 9.231, 5.697], [8.143, 5.961, 12.297], [7.83, 9.021, 16.948], [9.582, 5.846, 13.002], [8.339, 3.732, 8.643], [2.772, 5.684, 11.668], [3.242, 3.494, 8.83], [4.696, 9.592, 7.386], [5.389, 7.23, 6.616], [7.774, 2.646, 6.267], [4.857, 0.524, 6.685], [4.173, 8.086, 7.294], [7.739, 2.502, 10.961], [3.883, 7.493, 8.787], [3.593, 0.827, 5.701], [8.521, 3.784, 10.251], [7.02, 5.2, 13.225], [0.995, 8.276, 11.254], [1.544, 5.079, 7.655], [6.196, 0.616, 5.786], [1.226, 4.975, 20.977], [0.945, 6.689, 15.167], [10.205, 7.713, 10.418], [0.556, 6.672, 5.928], [9.179, 0.489, 10.065], [6.372, 3.831, 15.302], [10.387, 0.167, 6.054], [2.803, 8.039, 6.433], [2.924, 4.26, 7.424], [7.885, 0.87, 10.98], [10.269, 0.291, 7.664], [4.506, 2.161, 23.217], [8.01, 0.196, 23.585], [5.564, 3.932, 24.603], [1.996, 3.39, 15.51], [1.289, 5.679, 25.58], [4.501, 5.73, 23.011], [1.4, 9.325, 19.525], [3.183, 5.697, 20.752], [8.696, 5.526, 17.724], [8.473, 1.674, 17.58], [6.464, 9.265, 21.917], [8.063, 7.627, 23.503], [8.974, 0.43, 25.358], [0.811, 0.75, 21.372], [9.858, 1.946, 19.014], [5.562, 0.432, 24.61], [7.76, 2.18, 25.704], [2.618, 7.43, 25.541], [6.452, 5.685, 23.985], [8.806, 7.674, 17.181], [2.716, 6.058, 18.836], [1.289, 9.176, 25.583], [3.525, 7.371, 23.78], [6.452, 2.181, 23.985], [0.976, 0.797, 19.228], [7.758, 5.674, 25.7], [6.791, 2.152, 21.952], [9.831, 3.191, 21.653], [6.578, 5.469, 18.074], [-0.119, 8.186, 21.829], [8.976, 3.93, 25.345], [2.976, 7.691, 21.611], [1.306, 2.846, 21.658], [2.614, 0.428, 25.531], [10.037, 2.172, 24.641], [5.092, 7.341, 20.016], [6.452, 9.182, 23.988], [7.973, 3.969, 23.676], [2.127, 5.687, 23.755], [7.757, 9.176, 25.711], [10.036, 5.678, 24.644], [10.036, 9.176, 24.653], [5.561, 7.432, 24.612], [0.249, 3.925, 26.418], [3.61, 3.976, 23.777], [3.598, 0.422, 23.753], [4.705, 9.054, 21.035], [8.396, 2.064, 20.768], [6.016, 3.501, 17.452], [4.915, 4.691, 20.103], [8.974, 7.43, 25.353], [6.639, 5.97, 20.196], [2.616, 3.932, 25.53], [3.09, 8.2, 16.646], [7.983, 7.569, 20.454], [2.018, 9.206, 23.676], [2.114, 2.347, 19.844], [3.319, 0.082, 21.695], [6.483, 9.059, 11.856], [4.479, 9.114, 23.277], [0.249, 0.43, 26.427], [8.496, 8.972, 21.672], [6.991, 5.605, 22.063], [8.246, 5.783, 15.494], [3.177, 3.788, 21.779], [1.288, 2.177, 25.578], [0.248, 7.425, 26.425], [4.816, -0.151, 19.582], [1.475, 9.328, 21.609], [8.213, 3.687, 17.174], [8.712, 0.158, 20.71], [2.0, 2.277, 23.602], [3.2, 5.884, 13.216], [2.057, 7.056, 11.202], [4.931, 1.871, 13.747], [0.15, 5.298, 17.398], [4.536, 0.136, 17.342], [4.022, 4.096, 14.51], [0.669, 9.302, 15.535], [1.074, 1.016, 15.193], [5.174, 9.763, 13.18], [2.831, 0.435, 12.651], [9.342, 1.74, 15.72], [7.358, 1.406, 14.46], [5.53, 6.289, 15.141], [7.119, 2.41, 19.183], [2.293, 3.786, 17.848], [4.752, 6.85, 17.47], [1.011, 7.698, 17.521], [7.893, 9.507, 15.354], [9.491, 8.033, 14.383], [4.273, 4.523, 16.81], [1.813, 1.067, 17.442], [8.561, 5.171, 19.72], [8.555, -0.306, 17.807], [3.475, 0.05, 15.038], [2.582, 8.088, 14.371], [1.914, 4.298, 11.616], [4.771, 2.21, 20.579], [-0.044, 4.604, 14.873], [6.544, 1.524, 16.658], [9.577, 5.652, 21.829]]}, "run_times": ["melt and quench of 2 cells with the learned potential PET-MAD, 64 runs (174 atoms): 2,395 to 6,739 s each on 4 vCPUs (AMD EPYC, Intel Xeon).", "r²SCAN relaxation, 128 runs (174 atoms): 139 to 1,175 s each on 16 vCPUs (AMD EPYC, Intel Xeon).", "HSE06 single point, 4 runs (174 atoms): 492 to 1,382 s each on 16 vCPUs (AMD EPYC, Intel Xeon)."]}